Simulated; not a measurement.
{"film": "amorphous Ga₂O₃", "defect": "an oxygen vacancy", "method": "Plane-wave PAW DFT in VASP 6.6.1, with the potentials In_d, Ga_d_GW, Zn, O and H, at 450 eV, in a periodic amorphous cell of about 72 metal atoms, made self-consistent at the one k-point (¼, ¼, ¼). Each run begins with a rough one in PBEsol, which in a charged cell gives a BRMIX warning, as it starts from neutral atoms. Every run is a single point at a structure that r²SCAN relaxed in our DFT code, in a cell that a learned potential had quenched. A defect's structure is a minimum from a search about one site. It needn't be the lowest there, nor its charge the stable one. The cell has one defect for about 100 O, and a uniform background cancels any charge. Its O are matched to the perfect film's by the least movement, which also names any vacant site, and a distance from the defect is from the nearest of that site and its H. r²SCAN and LAK are meta-GGAs, and HSE06 is a screened hybrid. A quadrupole coupling, as NMR sees it, is C_Q = eQV_zz/h, where V_zz is the largest principal value in size of the electric field gradient at the nucleus, with the atoms at rest and no spin. η is that tensor's asymmetry, from 0 to 1, and near 1 the sign of C_Q means little. Q is 2.85783 for ²H, −25.58 for ¹⁷O, 772 for ¹¹⁵In, 107 for ⁷¹Ga and 122 for ⁶⁷Zn, in mb (Pyykkö, Mol. Phys. 116, 1328, 2018), the last good to 8%. The cores are frozen, so their polarisation is left out. The atoms described are any H, any hydroxyl's O, the nearest metal to any H on metal and, where electrons are trapped, the nearby metal or pair of metals whose spheres gain most s electrons in r²SCAN. Beside an H, those must also match the metals that hold the electrons in our DFT code. If that leaves no O or no metal, the most changed one is added, which is that within 4 Å whose 1s level the defect moves most, up or down. In, Ga and Zn count as bonded to O within 2.65, 2.35 and 2.5 Å, and to H within 2.45, 2.2 and 2.25, and H to O within 1.3.", "film's_making": "The film is modelled by 8 cubic, periodic and stoichiometric cells of 180 atoms, with no surface and no hydrogen of their own. A learned potential cooled each from a melt, at 10 K/ps from 1,900 to 700 K, at no pressure. r²SCAN relaxed the cells to zero pressure, though a cube keeps a shear stress of about 1 GPa, and aged them: it put a vacancy (neutral, and +2) or a proton at each O, or a hydride beside each metal atom, relaxed, undid that and relaxed again, and kept any form that was over 0.04 eV lower with no O–O or metal–metal bond. A wider search can still find lower ones. A sputtered or ALD film isn't made so, and its structure may differ.", "known_errors": "Against PySCF's r²SCAN with all electrons in 11 small molecules, the gradients at In, Ga and Zn were on average 10 to 12% too small with the usual potentials, and 2 to 4% with semicore ones, which free the next s and p shells. With either they were about 4% too small at O, and 3% too large at H. In four cells of amorphous InGaZnO₄, semicore potentials raised In's by 10%, Ga's by 9% and Zn's by 4%. No value here is corrected for that. In five defects' cells with the usual potentials, a cutoff of 600 eV or four k-points moved an element's in r²SCAN by under 1% on average. No larger cell was tried, and no second code has repeated a film.", "lab_check": "Against seven measured couplings of Zn, Ga and O in crystalline oxides and hydroxides, r²SCAN's median miss was 20%, which misses our bar of 15%, LAK's 20% and HSE06's 18%. r²SCAN's were 20 to 26% too small at three Ga, 43% at the one Zn, and up to 17% too large at three O. With semicore potentials, which we tried afterwards, its median miss was 18%. We found none at In or H, or in a film.", "series": "Quadrupole couplings: oxygen vacancies in amorphous Ga₂O₃", "cell": {"name": "cell 6, site 102", "atoms_with_no_defect": "Ga72 O108", "side_Å": 12.91, "film's_density_g/cm³": 5.26}, "charge": "+2", "metals_about_the_vacant_site_in_the_perfect_film": "Ga3", "atoms_within_4_Å_of_the_defect_or_described_below,_by_their_numbers_in_this_cell,_xyz_in_Å": "the vacant site: 0.00 0.00 0.00; O 173: 1.44 0.59 0.47; Ga 18: -0.50 -0.14 1.79; Ga 19: 1.48 -1.26 -0.10; O 154: -1.60 0.94 0.66; Ga 62: 0.61 1.86 -0.55; O 92: -0.50 1.31 -1.96; O 116: 0.87 -1.50 1.92; O 74: -1.68 -1.69 1.14; O 169: 1.78 -0.78 -1.92; O 88: 0.52 -2.83 -0.21; O 146: 0.38 1.16 2.82; O 165: -0.86 -1.63 -2.49; Ga 58: -3.03 -0.55 0.54; Ga 13: -2.31 1.37 -1.65; O 152: -0.08 3.19 0.53; Ga 5: 2.20 1.29 2.29; O 113: -3.16 -0.24 -1.30; Ga 55: 0.54 -0.70 -3.35; Ga 15: -1.91 2.91 0.87; Ga 70: -0.18 -3.19 1.67; O 174: 1.64 2.70 -1.88; O 109: 3.15 -1.91 0.52; O 114: -1.71 -0.12 3.32; Ga 35: -0.09 -3.28 -1.85", "nuclei": [{"nucleus": "¹⁷O of atom 173", "is": "the most changed O within 4 Å", "neighbours_(and_how_many_O_each_metal_has)": "Ga at 1.83 Å (4 O), Ga at 1.94 Å (5 O), Ga at 2.09 Å (5 O)", "from_the_defect_Å": 1.63, "in_the_perfect_film": "Ga at 1.87 Å (4 O), Ga at 1.93 Å (4 O), Ga at 1.94 Å (5 O)", "moved_from_there_Å": 1.06, "in_the_perfect_film_in_r²SCAN": {"C_Q_MHz": 6.31, "η": 0.0}, "C_Q_MHz": {"r²SCAN": 4.85, "LAK": 4.63, "HSE06": 4.97}, "η": {"r²SCAN": 0.19, "LAK": 0.19, "HSE06": 0.2}}, {"nucleus": "⁷¹Ga of atom 19", "is": "the most changed metal within 4 Å", "neighbours": "O at 1.84, 1.89, 1.91, 1.94 and 2.12 Å; nearest metal Ga at 2.84 Å", "from_the_defect_Å": 1.95, "in_the_perfect_film": "O at 1.82, 1.84, 1.90, 1.94 and 2.28 Å; nearest metal Ga at 2.90 Å", "moved_from_there_Å": 0.29, "in_the_perfect_film_in_r²SCAN": {"C_Q_MHz": 19.2, "η": 0.58}, "C_Q_MHz": {"r²SCAN": -16.4, "LAK": -16.5, "HSE06": -17.1}, "η": {"r²SCAN": 0.8, "LAK": 0.81, "HSE06": 0.79}}], "other_atoms_within_4_Å": {"columns": "the atom (and its neighbours), its distance from the defect in Å, C_Q in MHz in the perfect film in r²SCAN, the same here in r²SCAN, LAK and HSE06, and η here in r²SCAN", "rows": ["Ga 18 (5 O, was 6 O) 1.86 -11.4 19.1 19.3 19.8 0.40", "O 154 (Ga3, was Ga4) 1.97 -1.85 3.02 2.91 3.10 0.93", "Ga 62 (4 O, was 5 O) 2.03 -20.7 16.8 16.9 17.2 0.55", "O 92 (Ga3, was Ga4) 2.42 2.07 2.88 2.70 3.03 0.73", "O 116 (Ga4) 2.59 3.87 -3.85 -3.69 -3.95 0.46", "O 74 (Ga4, was Ga3) 2.64 4.46 4.80 4.53 4.98 0.18", "O 169 (Ga3) 2.73 5.28 6.23 5.91 6.40 0.12", "O 88 (Ga3) 2.88 5.61 5.63 5.25 5.80 0.33", "O 146 (Ga3) 3.08 4.90 4.56 4.24 4.74 0.53", "O 165 (Ga3) 3.10 6.37 6.52 6.16 6.71 0.28", "Ga 58 (5 O) 3.13 -11.1 -8.2 -8.3 -8.4 0.97", "Ga 13 (4 O) 3.15 12.8 13.7 13.9 13.9 0.80", "O 152 (Ga3) 3.23 6.12 5.64 5.33 5.80 0.28", "Ga 5 (5 O, was 4 O) 3.43 -13.5 14.7 14.8 15.1 0.29", "O 113 (Ga3) 3.43 4.95 4.26 3.95 4.44 0.33", "Ga 55 (4 O, was 5 O) 3.47 20.0 26.6 26.7 27.2 0.09", "Ga 15 (5 O) 3.58 -15.1 -17.1 -17.1 -17.6 0.63", "Ga 70 (6 O, was 5 O) 3.60 -25.1 19.3 -19.5 -19.8 1.00", "O 174 (Ga3) 3.67 5.98 5.94 5.62 6.12 0.23", "O 109 (Ga3) 3.72 4.60 4.19 3.92 4.31 0.46", "O 114 (Ga4) 3.74 -2.03 2.54 2.47 2.57 0.73", "Ga 35 (4 O, was 5 O) 3.76 -12.3 -18.5 -18.6 -19.0 0.40"]}, "run_times": ["r²SCAN ground state, with core levels and field gradients, in VASP, 2 runs (179 to 180 atoms): 609 to 647 s each on 16 vCPUs (AMD EPYC, Intel Xeon).", "LAK ground state, with core levels and field gradients, in VASP (179 atoms): 746 s on 16 vCPUs (AMD EPYC).", "HSE06 ground state, with core levels and field gradients, in VASP (179 atoms): 3,295 s on 16 vCPUs (AMD EPYC)."]}